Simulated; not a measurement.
{"formula": "Y2CoC", "space_group": "Immm", "property": "surface energy and work function", "of": {"face": "(1 0 5)", "termination": "Y, with CoC at 0.35 Å beneath it as cut"}, "method": {"name": "r²SCAN+rVV10 on a slab", "program": "dft", "known_error": "In our r²SCAN tests on four faces of Fe and Ni, work functions were 0.25 to 1.0 eV too low, and Fe's mean surface energy matched measurement; other magnets' are untested."}, "notes": ["The slab was started in the crystal's magnetic order, and no other was tried at the face.", "The surface stress is rough: in our test on one face of a metal, it went from 0.8 to 1.9 N/m with the mesh and the thickness.", "Layers, chains or molecules can stay where the learned potential left them, with forces under the limit, so the outer atoms' moves are unsure.", "The moments are sizes, for each element's outermost atoms, however deep those lie. Each is within a sphere whose radius is about 0.4 of its atom's shortest bond, so a change in that bond at the face changes the value by that alone.", "The slab is bare and stoichiometric. A learned potential (PET-OMat) chose its cut and starting positions, from which r²SCAN+rVV10 relaxed it. A reconstruction may have been missed, and no other thickness was tried.", "The remaining notes are on the crystal's structure and ground state.", "r²SCAN puts the magnetic metals Cr, Fe and Co too low in energy beside many of their compounds, so one that has been made can seem unstable, most of all where that element is among its competing phases.", "A non-collinear magnetic order, of which none was calculated, may be lower.", "r²SCAN+rVV10 can give a metal moments that are too large, or that the real one lacks, and can choose the wrong order."], "values": {"surface_energy_J_per_m2": 1.33, "work_function_eV": 3.2, "tensile_surface_stress_averaged_over_directions_N_per_m": 0.8, "outer_atoms_move_out_from_slab_middle_A": {"Y": -0.06}, "moment_within_spheres_of_topmost_atoms_μB": {"Co": 0.51}, "their_moment_within_spheres_in_the_crystal_μB": {"Co": 1.1}}, "structure": {"cell": {"a": 3.523, "b": 3.643, "c": 12.623}, "sites": [["Y", "4i", 0, 0, 0.3661], ["Co", "2a", 0, 0, 0], ["C", "2d", 0.5, 0, 0.5]], "relaxed_in": "r²SCAN+rVV10", "starting_structure": "a calculated one from the Alexandria database", "slab": {"atoms": 40, "thickness_A": 10.3, "surface_cell": {"a": 3.64, "b": 21.67, "gamma": 90.0}}}, "ground_state": {"method": "r²SCAN+rVV10", "program": "dft", "energy_above_hull_meV_per_atom": 48, "magnetic_order": "antiferromagnetic"}, "notes_on_the_results": {"notes": ["The cut breaks 10.1 Y–Co (3.05 Å), 7.6 Y–Y (3.38 to 3.52 Å) and 5.1 Y–C (2.44 Å) bonds per nm², for the two new faces together.", "Another cut of this face gives 1.34 J/m²."]}, "run_times": {"this_property": ["The learned potential PET-OMat, first guess at the structure, which DFT may not use (8 atoms): 8 s on 4 vCPUs (AMD EPYC).", "The learned potential PET-OMat, screening and relaxations of candidate slabs, 2 runs (at most 96 atoms): 1.8 min (1 face) and 3.9 min (12 faces) on 16 vCPUs (AMD EPYC).", "r²SCAN+rVV10 relaxation in a fixed cell, 3 runs (spin-polarised, cell with vacuum): from 28 s (8 atoms, 110 k-points, 4 steps) to 3.1 min (40 atoms, 20 k-points, 5 steps) on 16 vCPUs, summing to 4.7 min.", "r²SCAN+rVV10 single point, 5 runs (spin-polarised): from 32 s (8 atoms, 240 k-points, cell with vacuum) to 2.9 min (40 atoms, 45 k-points, cell with vacuum) on 16 vCPUs, summing to 8.0 min.", "Together these used 4.9 vCPU-hours.", "These runs were for 3 cuts of its faces together."]}}